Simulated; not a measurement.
{"formula": "BiPO4", "space_group": "P2_1/m", "property": "lattice thermal conductivity", "of": {"temperature_K": 300}, "method": {"name": "the phonons' Boltzmann equation with three-phonon, four-phonon and isotope scattering, and wave-like tunnelling between branches, on forces from r²SCAN", "program": "The DFT code, phono3py 4.13 and FourPhonon 1.3, with our own scripts for the force constants", "known_error": "In our test of r²SCAN near 300 K on 44 crystals that are bonded in three dimensions, it lay typically 13% above single crystals' measured values and 50% above polycrystals', and one in ten was off by a factor of 2."}, "notes": ["The conductivity is a mean over directions, for the perfect lattice as it is at 0 K, whether or not that survives to this temperature.", "The force constants were fitted to the forces in 118 randomly displaced supercells, with Born charges found by perturbation theory with r²SCAN.", "The strongest bonds set the cubic forces' share, which says little of a loosely held atom.", "The carriers' medians are weighted by the heat that each mode carries, and that of the free path needn't be the product of the other two. These medians follow whichever modes still carry the heat, so more scattering can raise them.", "Branches are counted from the lowest at each wavevector.", "The phonons' mesh has 693 wavevectors, and a listed mode's share of the heat is that of all its equivalent wavevectors together. The modes nearest Γ also stand for the longer waves that the mesh misses, so their shares, and those of the lowest frequencies, depend on the mesh.", "Tunnelling between branches is in the conductivity, and is left out of the shares of the heat and of the medians.", "The grains' walls are taken to scatter every phonon. The values by axis within one grain have the bulk crystal's tunnelling.", "An element's sites are numbered in the order in which the structure lists them.", "Wavevectors q are in the reciprocal axes of the conventional cell.", "The vibrations are calculated without spin–orbit coupling, which can shift them with such heavy atoms.", "The remaining notes are on the crystal's structure and ground state.", "With spin–orbit coupling a gap in r²SCAN is usually too narrow, so it needn't be nearer the real one than the gap without."], "caution": "The crystal's structure or ground state is in some doubt; see the notes after the results.", "structure": {"cell": {"a": 4.729, "b": 7.105, "c": 4.883, "beta": 96.7}, "sites": [["Bi", "2e", 0.1627, 0.25, 0.1398], ["P", "2e", 0.6933, 0.25, 0.6259], ["O", "2e", 0.3675, 0.25, 0.605], ["O", "2e", 0.7639, 0.25, 0.324], ["O", "4f", 0.1741, 0.5801, 0.2094]], "relaxed_in": "r²SCAN", "starting_structure": "a calculated one from the Materials Project"}, "values": {"conductivity_W_per_m_K": 3.3, "conductivity_by_axis_W_per_m_K": {"a": 3.0, "b": 2.6, "c": 4.0}, "principal_conductivities_W_per_m_K": [2.5, 2.6, 4.7], "isotopically_pure_conductivity_W_per_m_K": 3.3, "conductivity_in_100_nm_grains_W_per_m_K": 2.5, "conductivity_by_axis_within_one_100_nm_grain_W_per_m_K": {"a": 2.3, "b": 2.1, "c": 3.0}, "frequency_below_which_heat_is_carried_in_100_nm_grains_cm-1": {"50%": 63, "90%": 321}, "percent_of_heat_by_the_lowest_three_branches_in_100_nm_grains": 55, "lattice_thermal_diffusivity_mm2_per_s": 1.6, "isochoric_heat_capacity_MJ_per_m3_K": 2.11, "heat_carriers": {"median_free_path_nm": 19, "median_speed_km_per_s": 2.3, "median_lifetime_ps": 7.6, "percent_of_heat_capacity_that_carries_half_the_heat": 1.5}, "frequency_below_which_heat_is_carried_cm-1": {"50%": 49, "90%": 253}, "percent_of_heat_by_frequency_cm-1": {"0 to 100": 74, "100 to 200": 12, "200 to 300": 6, "300 to 400": 2, "400 to 500": 1, "500 to 600": 2, "over 600": 3}, "percent_of_heat_by_branch": {"1": 28, "2": 22, "3": 16, "4": 4, "5": 5, "6": 3, "7 to 36": 22}, "modes_that_carry_the_most_heat": [{"branch": 3, "at": "q = (1/11, 0, 0)", "equivalent_wavevectors": 2, "frequency_cm-1": 28, "speed_km_per_s": 5.3, "lifetime_ps": 24, "percent_of_heat": 2.8}, {"branch": 1, "at": "q = (1/11, 0, 0)", "equivalent_wavevectors": 2, "frequency_cm-1": 13, "speed_km_per_s": 2.3, "lifetime_ps": 120, "percent_of_heat": 2.5}, {"branch": 1, "at": "q = (0, 0, 1/9)", "equivalent_wavevectors": 2, "frequency_cm-1": 19, "speed_km_per_s": 2.5, "lifetime_ps": 69, "percent_of_heat": 2.3}, {"branch": 2, "at": "q = (0, 1/7, 0)", "equivalent_wavevectors": 2, "frequency_cm-1": 19, "speed_km_per_s": 2.8, "lifetime_ps": 67, "percent_of_heat": 2.3}, {"branch": 3, "at": "q = (0, 0, 1/9)", "equivalent_wavevectors": 2, "frequency_cm-1": 35, "speed_km_per_s": 5.4, "lifetime_ps": 13, "percent_of_heat": 1.9}, {"branch": 1, "at": "q = (0, 1/7, 1/9)", "equivalent_wavevectors": 4, "frequency_cm-1": 24, "speed_km_per_s": 2.9, "lifetime_ps": 28, "percent_of_heat": 1.8}, {"branch": 1, "at": "q = (0, 1/7, 0)", "equivalent_wavevectors": 2, "frequency_cm-1": 10, "speed_km_per_s": 1.5, "lifetime_ps": 170, "percent_of_heat": 1.7}, {"branch": 2, "at": "q = (0, 0, 1/9)", "equivalent_wavevectors": 2, "frequency_cm-1": 21, "speed_km_per_s": 3.1, "lifetime_ps": 32, "percent_of_heat": 1.6}], "heat_capacity_weighted_anharmonic_linewidth_percent_of_frequency": 3.2, "cubic_forces_at_classical_thermal_displacements_percent_of_harmonic": 13, "four_phonon_percent_of_heat_carrying_phonons_scattering": 14, "tunnelling_percent_of_conductivity": 7}, "ground_state": {"method": "r²SCAN", "program": "dft", "energy_above_hull_meV_per_atom": 0, "magnetic_order": "none"}, "notes_on_the_results": {"notes": ["The direction of the lowest principal value lies 27° from a.", "The conductivity would be 19% higher without four-phonon scattering, and 1% lower in the relaxation-time approximation.", "Our own correction for the longest sound waves, which phono3py's mesh samples poorly, gives 12% of the conductivity.", "Tunnelling isn't calculated again for the mean values without four-phonon scattering, with one isotope of each element and in grains, but is held at 0.23 W/(m K).", "By the fitted force constants, the lowest optical mode at Γ is 51 cm⁻¹, with 70% of its kinetic energy on Bi, 20% on O and 10% on P; and the lowest mode of the waves that double the cell, at q = (0, 1/2, 0), is 34 cm⁻¹, with 69% of its kinetic energy on Bi, 21% on O (10% on O3) and 10% on P. Under 40 cm⁻¹ the fit can be off by tens of cm⁻¹, and can hide a weak instability.", "A separate calculation of its harmonic spectrum, by frozen waves, found no imaginary mode at its own wavevectors.", "The remaining notes are on the crystal's structure and ground state.", "The crystal's relaxation moved far from the starting structure.", "Without spin–orbit coupling, a wide gap in r²SCAN of an oxide of Bi is typically within about 10% of the measured edge of absorption."]}, "run_times": {"this_property": ["Drawing of randomly displaced supercells: 1 s on 4 vCPUs (AMD EPYC).", "r²SCAN single point, 76 runs: from 12 s (36 atoms, 6 k-points) to 31 s (48 atoms, 2×2×2 k-mesh) on 4 vCPUs (AMD EPYC), summing to 23 min.", "r²SCAN single point, 46 runs (60 atoms): from 6 s (6 k-points) to 21 s (2×2×2 k-mesh) on 16 vCPUs, summing to 8.9 min.", "r²SCAN DFPT permittivity and Born charges with their ground state (12 atoms, 60 k-points, further k-points of its own for the field's response): 11 s on 16 vCPUs (AMD EPYC).", "phono3py and FourPhonon, phonon Boltzmann transport with three-phonon scattering and randomly sampled four-phonon processes, after a fit of force constants to given forces (12 atoms, 693 three-phonon q-points): 5.5 min on 16 vCPUs (AMD EPYC).", "Together these used 5.4 vCPU-hours."]}}